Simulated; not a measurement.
{"formula": "In5Ga4Sn2", "space_group": "C2/m", "property": "optical response and colour of a metal", "method": {"name": "r²SCAN", "program": "dft", "known_error": "In our tests on 21 metals, its reflectance near 633 nm missed the measured one by 4 percentage points in the median, but by 19 to 28 in copper, TiN and AuAl₂, and in an earlier test by 38 in VN."}, "notes": ["The spectrum is that of independent particles, without local fields or spin–orbit coupling. The free electrons' damping isn't calculated, but taken as 0.1 eV. The transitions between bands are smeared by 0.1 eV, and their lifetimes, which would smooth peaks and dips, are left out.", "A reflectance is a flat surface's at normal incidence, and the colour is that of its mirror reflection in daylight. They and ε are means over polarisations. The film is free-standing and has that mean ε, and the sunlight is AM1.5G. The sphere is far smaller than the wavelength, and a value for a range is a mean over photon energy.", "The lowest plasmon is taken as the first energy at which ε₁ rises through zero with an ε₂ under 2, or under 5 if that zero is sharp. The strongest peak of energy loss can lie far higher. Over 8 eV ε₁ often grazes zero, so the plasmon can be many eV wide, and another zero could have counted. Its energy hasn't been tested against measurement.", "The remaining notes are on the crystal's structure and ground state.", "r²SCAN puts grey tin, the reference for Sn, about 0.1 eV per atom too far below white tin, the metal (against the real difference in Mehl et al., arXiv:2010.07168). So a metal's formation energy can be about 0.1 eV too high for each Sn atom, as our fit to measured intermetallics also finds, with a wide scatter. That changes its energy above the hull only where elemental Sn is a competing phase."], "caution": "The crystal's structure or ground state is in some doubt; see the notes after the results.", "structure": {"cell": {"a": 22.271, "b": 3.127, "c": 7.987, "beta": 101.64}, "sites": [["In", "2a", 0, 0, 0], ["In", "4i", 0.3578, 0, -0.0117], ["In", "4i", 0.3992, 0, 0.6443], ["Ga", "4i", 0.1271, 0, 0.6898], ["Ga", "4i", 0.4712, 0, 0.332], ["Sn", "4i", 0.2502, 0, 0.6737]], "relaxed_in": "r²SCAN", "starting_structure": "a calculated one from the Alexandria database"}, "values": {"unscreened_plasma_energy_of_free_electrons_eV": 6.29, "least_unscreened_plasma_energy_over_polarisations_eV": 4.77, "polarisation_of_plasmon_and_onset": "in the direction in which the crystal conducts best", "lowest_plasmon_eV": 12.17, "interband_onset_eV": null, "reflectance_percent": {"450 nm": 84, "550 nm": 84, "633 nm": 84, "650 nm": 84}, "permittivity_at_633_nm": {"ε1": -38, "ε2": 28}, "interband_ε2": {"0.5 eV": 157, "0.75 eV": 117, "1 eV": 89, "1.25 eV": 68, "1.5 eV": 54, "2 eV": 26, "3 eV": 8.2, "5 eV": 1.9}, "plasmonic_quality_−ε1/ε2_at_633_nm": 1.4, "colour_CIELAB": {"L*": 93, "a*": 0, "b*": 0, "C*": 0}, "sunlight_absorbed_by_an_opaque_piece_percent": 16, "daylight_through_a_10_nm_film_percent": 11, "width_of_hyperbolic_range_eV": 0.0, "absorption_of_a_small_sphere_in_water_um2_per_um3": {"400 to 700 nm": 5.3, "700 to 1350 nm": 1.4}, "mean_interband_ε2_from_800_to_2500_nm": 92}, "ground_state": {"method": "r²SCAN", "program": "dft", "energy_above_hull_meV_per_atom": 93, "magnetic_order": "none"}, "notes_on_the_results": {"notes": ["The free electrons' plasma energy is 6.29 eV (7.0 along b, 6.8 nearly perpendicular to the ab plane and 4.8 at 6° from a). The plasmon is given for light polarised in the direction in which the crystal conducts best. With the transitions between bands, the lowest plasmon lies at 12.17 eV, where that polarisation's ε₁ rises through zero and ε₂, with the free electrons' part, is 0.13.", "For light polarised in the direction in which the crystal conducts best, the ε₂ of the transitions between bands is already over 1 at 0.3 eV, the lowest energy that is looked at, so no onset is given. A clear window, in which it stays under 1 just above the plasmon, is looked for only where the plasmon lies under 5 eV.", "At 633 nm, depending on the polarisation, the reflectance runs from 82 to 85%, a contrast of 4 points by the unrounded values.", "The absorption of a small sphere of it in water has no strong, clear peak between 0.5 and 5 eV, but rises to 76 μm² per μm³ by 5 eV. The sphere's plasmon needs ε₁ near −3.5 and a small ε₂.", "From 0.60 eV to 0.86 eV, ε₁ is negative for one polarisation and positive for another. But to count as hyperbolic it has to be larger in size than ε₂ in both, and no such range is 0.05 eV wide. Within that stretch it comes nearest at 0.72 eV, where ε is −138 + 157i along b and 17 + 116i at 15° from a.", "The remaining notes are on the crystal's structure and ground state.", "The crystal's relaxation moved far from the starting structure."]}, "run_times": {"this_property": ["r²SCAN single point with independent-particle optics (11 atoms, 225 k-points, 152 bands, k·p interpolation between the k-points): 56 s on 16 vCPUs (AMD EPYC)."]}}